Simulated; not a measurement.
{"formula": "Zn3Al4", "space_group": "P6/mmm", "property": "orbital make-up of the electronic states", "method": {"name": "r²SCAN, with Löwdin's projections of the states", "program": "our DFT code", "known_error": "In our tests on 61 crystals, our DFT code and VASP agreed within 0.05 eV on a centre and 1 point on a share nine times in ten, but another choice of orbitals often changes a share by 10 to 60% of itself, and typically moves a centre by 0.1 eV, or by 0.3 for an early metal's d and 0.7 for a metal's p."}, "notes": ["Our DFT code projects the states on free atoms' orbitals, made orthogonal by Löwdin's method, and our own script averages over energy, so counts and shares are approximate.", "A shell's centre is the mean energy of the middle 80% of its filled states, over all its element's atoms, and its marks are the means around their 10% and 90% points. Its count includes its share of the bonds, so a formally empty shell has one too.", "In our tests against measurement (in arXiv:1505.05245 and arXiv:2007.11150), r²SCAN put the d states of Zn and Cd 1.6 to 3.2 eV too high.", "Energies are from the Fermi level, and states are counted down to −17 eV. A shell may have gaps between its marks, so its centre is a mean and needn't be a level. Weight in a distant band can pull a mark far out, and the centre too.", "Densities of states are of both spins, and are converged to about 5%, except beside narrow peaks and in dips. Those at the Fermi level are averaged over about 0.1 eV, so beside a steep edge they take in its tail."], "caution": "Some of these results are doubtful; see the notes after them.", "values": {"filled_shells": {"Zn 3d": {"electrons_per_atom": 9.9, "centre_eV": -8.34, "lower_mark_eV": -9.0, "upper_mark_eV": -7.7}, "Al 3p": {"electrons_per_atom": 2.4, "centre_eV": -4.54, "lower_mark_eV": -9.1, "upper_mark_eV": -1.0}}, "states_at_the_fermi_level_per_eV_per_atom": 0.34, "mean_states_per_eV_per_atom_in_ranges_from_the_fermi_level": {"−1.5 to 0 eV": 0.29, "−0.3 to 0 eV": 0.29, "0 to 0.3 eV": 0.36, "0 to 1.5 eV": 0.36}, "shares_at_the_fermi_level_percent": {"Al 3p": 47, "Zn 3d": 2, "the rest": 51}, "states_at_the_fermi_level_per_eV_per_atom_of_its_element": {"Zn 3d": 0.015, "Al 3p": 0.28}}, "structure": {"cell": {"a": 4.933, "c": 5.198}, "sites": [["Zn", "3f", 0.5, 0, 0], ["Al", "2d", "1/3", "2/3", 0.5], ["Al", "2e", 0, 0, 0.258]], "relaxed_in": "r²SCAN", "starting_structure": "a calculated one from the Alexandria database"}, "ground_state": {"method": "r²SCAN", "program": "our DFT code", "energy_above_hull_meV_per_atom": 104, "magnetic_order": "none"}, "notes_on_the_results": {"notes": ["Within 1.5 eV of the Fermi level the density of states, per eV and atom and averaged over about 0.1 eV, is highest (0.39) at +0.30 eV. Within 1.5 eV of the Fermi level it is lowest (0.26) at −0.35 eV.", "The rest of the states lies in shells that aren't named, such as most elements' outer s, or in no orbital, as between the atoms. At the Fermi level it is so large that the named shells are a poor description. Most metals' empty p shells aren't projected on, so their neighbours' counts and shares take in part of that weight."]}, "run_times": {"this_property": ["Our DFT code, r²SCAN single point with density of states (7 atoms, 448 k-points, 2,925-point k-mesh for the density of states): 31 s on 4 vCPUs (Intel Xeon)."]}}